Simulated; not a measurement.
{"formula": "YAgSe2", "space_group": "P2_12_12_1", "property": "point defect", "of": {"defect": "Ag on Y's site"}, "method": {"name": "r²SCAN supercell at one k-point, searched from several starting structures in PBEsol, corrected for its size, and set against HSE06's band edges", "program": "VASP 6.6.1, with our DFT code for the band edges and the permittivity, and pydefect 0.10.1 for the correction"}, "notes": ["Charges from +2 to −4 were calculated, in a supercell of 64 atoms whose images lie 10.9 Å apart. There, at one mean-value k-point, away from Γ, VASP relaxed 29 defect structures with PBEsol, and then, with r²SCAN, the best at each charge that the defect held. A relaxation stops, often at its first step in the second functional, once it is predicted to gain under 4 meV more in the first or 8 meV in the second, and that gain is counted. One that runs out of steps may have up to 50 meV left. The size correction (after Kumagai and Oba) uses a static permittivity of 14.6 to 17.3 by axis.", "Where Ag has a partly filled d or f shell, its levels are less sure, since r²SCAN misplaces such a shell.", "Only the nearest neighbours are listed, so longer bonds may be left out.", "The remaining notes are on the crystal's structure and ground state.", "A real form can lie above another if it is made at high pressure or temperature. DFT can also misrank two forms, as r²SCAN puts rutile above anatase, and hcp Co above bcc.", "r²SCAN puts Cu's and Ag's filled d levels too high, so such a compound's gap is typically 0.6 to 1.1 eV too narrow, and can close."], "caution": "Some of these results are doubtful; see the notes after them.", "structure": {"cell": {"a": 4.243, "b": 6.821, "c": 13.787}, "sites": [["Ag", "4a", 0.005, 0.2051, 0.3743], ["Y", "4a", 0.2302, 0.7055, 0.3725], ["Se", "4a", 0.2305, 0.5905, 0.7262], ["Se", "4a", 0.2349, 0.991, 0.5258]], "relaxed_in": "r²SCAN", "starting_structure": "a calculated one from the Materials Project"}, "values": {"host_band_gap_eV": 2.06, "stable_charges": [0, -1, -2], "further_charges_may_be_stable": true, "transition_levels": [{"charges": "0/-1", "above_valence_band_eV": null, "below_conduction_band_eV": null}, {"charges": "-1/-2", "above_valence_band_eV": 0.2, "below_conduction_band_eV": 1.85}], "formation_energy_with_fermi_level_at_valence_band_top_eV": {"0": null, "-1": 1.75, "-2": 1.95}, "formation_energy_with_fermi_level_in_mid_gap_eV": -0.11, "growth_for_these_energies": {"favours_the_defect": "most", "chemical_potentials_from_elements_at_0_K_eV": {"Ag": -0.18, "Y": -5.43}, "in_equilibrium_with": ["solid Ag₂Se from the Materials Project", "solid AgSe₂ (structure by analogy)"]}, "opposite_growth": {"chemical_potentials_from_elements_at_0_K_eV": {"Ag": 0.0, "Y": -4.88}, "in_equilibrium_with": ["elemental Ag", "solid Y₂Se₃ from the Materials Project"], "adds_to_formation_energy_eV": 0.38}, "unpaired_electrons": {"-1": 1, "-2": 0}}, "ground_state": {"method": "r²SCAN", "program": "our DFT code", "energy_above_hull_meV_per_atom": 10, "magnetic_order": "none"}, "notes_on_the_results": {"notes": ["Aligned by the mean electrostatic potential, HSE06's valence-band top lies 0.33 eV below r²SCAN's, and its conduction-band bottom 0.16 eV above r²SCAN's, whose gap is 1.57 eV with the supercell's settings. Unless it is said below, a deep level stays put while those edges move, so its depth changes by that edge's shift.", "The level (0/−1) isn't given: a further hole may well be held like the one before it, but this method can't show how deeply. It isn't known whether the defect can turn positive. At a charge of −1 the hole has a wide orbital made of the band's own states, so that hole's energy is counted from the valence-band top, and moves with it from r²SCAN to HSE06.", "At a charge of −2, it has 3 Se at 2.60 to 2.80 Å and 1 Ag at 3.15 Å, where Y had 6 Se at 2.86 to 2.89 Å (of which 3 Se are now 3.26 to 3.84 Å away), and lies 0.9 Å off the site. At a charge of −1, with one unpaired electron, it has 3 Se at 2.60 to 2.81 Å and 1 Ag at 3.05 Å, where Y had 6 Se at 2.86 to 2.89 Å (of which 3 Se are now 3.22 to 3.78 Å away), and lies 1.0 Å off the site, and one Ag atom has moved 1.4 Å towards the defect's site.", "The following capture's numbers are only for information, and aren't settled, since a carrier has a wide orbital, which so small a cell confines. At a charge of −1 the defect can capture an electron from the conduction-band bottom, which frees 1.85 eV. The atoms then move, by 9.9 amu^½ Å in mass-weighted distance, and give 0.11 eV to phonons, so the emission peaks at 1.74 eV. Of that relaxation, 0.10 eV is the correction for the cell's size, mostly for the ions' polarisation beyond it. The motion and its forces are only those within the cell. They relax too little within the cell for the phonons' energy to be told from noise, but by a classical estimate the band is 0.18 eV wide at half its height at 300 K. The two states' parabolas cross 6.8 eV up, which is the classical barrier to capture without light. Any error in HSE06's gap passes into these energies.", "These further numbers aren't settled. By r²SCAN's own states, at +2, +1, 0, −1 and −2, (0/−1) lies 0.03 eV inside the valence band. A carrier in a wide orbital is counted from its band edge there, and moves with it from r²SCAN to HSE06. The energy of so spread a hole depends on the cell. At its one k-point, the perfect crystal's highest filled level lies 0.26 eV below the valence-band top.", "These numbers aren't settled, and are only for information. With the Fermi level at the valence-band top, the formation energy came out at 1.72 eV or less at a charge of 0. A bound isn't a run's energy, but that of the next charge with a weakly bound carrier added.", "With the Fermi level at the valence-band top, the formation energy is 2.53 eV at a charge of +2 and 2.07 eV at +1. By these runs those charges are never stable, and in a larger cell the defect may not keep them.", "With the Fermi level less than 1.08 eV below the conduction-band bottom its energy is below zero, so it would form until it had pushed the Fermi level back.", "The remaining notes are on the crystal's structure and ground state.", "The crystal lies 10 meV per atom above another structure of this formula, one built by analogy with a form of YAgTe₂, in space group P-42_1m."], "on_the_method": {"known_error": "This sort of defect wasn't checked systematically, but donors' levels deeper than 0.1 eV were 0.4 eV from measured ones on average, and anion vacancies' 0.6 eV; formation energies were 0.5 eV off for Schottky and Frenkel pairs, nearly all in halides, and a like calculation of neutral oxygen vacancies was 0.8 eV off."}}, "run_times": {"this_property": ["Our DFT code, r²SCAN single point (16 atoms, 24 k-points): 18 s on 4 vCPUs (AMD EPYC).", "Our DFT code, HSE06 single point with band energies (16 atoms, 24 k-points, bands at 2 k-points): 3.4 min on 16 vCPUs (AMD EPYC).", "Our DFT code, r²SCAN single point with band energies (16 atoms, 64 k-points, bands at 4 k-points): 32 s on 4 vCPUs (AMD EPYC).", "Our DFT code, r²SCAN DFPT Γ-point phonons, permittivity and Born charges with their ground state (16 atoms, 48 k-points, further k-points of its own for the field's response): 3.0 min on 16 vCPUs (AMD EPYC).", "pydefect, finite-size charge corrections, 31 runs: 2 to 3 s each on 4 vCPUs (AMD EPYC), summing to 78 s.", "Its runs, timed or not, include those on the perfect crystal, and any on an element, but not those behind its hull of competing phases."]}}